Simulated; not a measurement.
{"formula": "SrYSi4N7", "space_group": "P6_3mc", "property": "shifts of the vibrations at Γ with pressure", "method": {"name": "harmonic modes at Γ, from force constants by perturbation theory in r²SCAN, in cells with 2% less and more volume, with the shape and atoms relaxed", "program": "The DFT code, with our own scripts for the modes and their slopes", "known_error": "In our tests on 14 insulators without moments, half of 62 measured slopes, all under 10 cm⁻¹ per GPa, were met within 0.4, and nine in ten within 1.1."}, "notes": ["A Grüneisen parameter is −d ln ν/d ln V, and a slope is that times the frequency over the bulk modulus, both at zero pressure and 0 K.", "A line whose frequency is imaginary or zero is given no shift.", "In our tests, two codes' Grüneisen parameters differed by up to 0.15 for lines above 170 cm⁻¹, and mostly by up to 0.4 for those from 90 to 150, and none under 90 was compared. For a line near 90 cm⁻¹ that pressure softens fast, they were −5.9 and −4.4.", "Polar modes are taken at their transverse frequencies.", "A negative frequency is an imaginary one.", "The remaining notes are on the crystal's structure and ground state.", "The gap in r²SCAN is typically 20 to 30% too narrow, by our tests."], "caution": "Some of these results are doubtful; see the notes after them.", "structure": {"cell": {"a": 6.017, "c": 9.812}, "sites": [["Sr", "2b", "1/3", "2/3", 0], ["Y", "2b", "1/3", "2/3", 0.3696], ["Si", "2a", 0, 0, 0.4463], ["Si", "6c", 0.1738, 0.8262, 0.6791], ["N", "2a", 0, 0, 0.2556], ["N", "6c", 0.1527, 0.8473, 0.5065], ["N", "6c", 0.4882, 0.5118, 0.7309]], "relaxed_in": "r²SCAN", "starting_structure": "a calculated one from the Materials Project"}, "values": {"highest_mode_slope_cm-1_per_GPa": null, "highest_mode_gruneisen_parameter": null, "least_gruneisen_parameter_of_modes_from_50_cm-1": null, "modes": [{"frequency_cm-1": -56, "symmetry": "B2", "allowed_in": "neither Raman nor infrared", "gruneisen_parameter": null, "slope_cm-1_per_GPa": null, "kinetic_energy_and_motion": "N 85%"}, {"frequency_cm-1": 80, "symmetry": "A2", "allowed_in": "neither Raman nor infrared", "gruneisen_parameter": null, "slope_cm-1_per_GPa": null, "kinetic_energy_and_motion": "N 86%"}, {"frequency_cm-1": 88, "symmetry": "E2", "allowed_in": "Raman", "gruneisen_parameter": null, "slope_cm-1_per_GPa": null, "kinetic_energy_and_motion": "Sr 95%"}, {"frequency_cm-1": 105, "symmetry": "E1", "allowed_in": "Raman and infrared", "gruneisen_parameter": null, "slope_cm-1_per_GPa": null, "kinetic_energy_and_motion": "Sr 76%"}, {"frequency_cm-1": 113, "symmetry": "B1", "allowed_in": "neither Raman nor infrared", "gruneisen_parameter": null, "slope_cm-1_per_GPa": null, "kinetic_energy_and_motion": "Sr 92%"}, {"frequency_cm-1": 117, "symmetry": "A1", "allowed_in": "Raman and infrared", "gruneisen_parameter": null, "slope_cm-1_per_GPa": null, "kinetic_energy_and_motion": "Sr 76%"}, {"frequency_cm-1": 136, "symmetry": "E2", "allowed_in": "Raman", "gruneisen_parameter": null, "slope_cm-1_per_GPa": null, "kinetic_energy_and_motion": "Y 43%, N 35%, Si 22%"}, {"frequency_cm-1": 178, "symmetry": "E2", "allowed_in": "Raman", "gruneisen_parameter": null, "slope_cm-1_per_GPa": null, "kinetic_energy_and_motion": "Si 36%, N 32%, Y 30%"}, {"frequency_cm-1": 191, "symmetry": "E1", "allowed_in": "Raman and infrared", "gruneisen_parameter": null, "slope_cm-1_per_GPa": null, "kinetic_energy_and_motion": "N 58%, Y 24%, Si 18%"}, {"frequency_cm-1": 215, "symmetry": "B1", "allowed_in": "neither Raman nor infrared", "gruneisen_parameter": null, "slope_cm-1_per_GPa": null, "kinetic_energy_and_motion": "Y 84%"}, {"frequency_cm-1": 225, "symmetry": "E1", "allowed_in": "Raman and infrared", "gruneisen_parameter": null, "slope_cm-1_per_GPa": null, "kinetic_energy_and_motion": "N 46%, Y 42%"}, {"frequency_cm-1": 241, "symmetry": "A1", "allowed_in": "Raman and infrared", "gruneisen_parameter": null, "slope_cm-1_per_GPa": null, "kinetic_energy_and_motion": "Y 71%, Si 15%"}, {"frequency_cm-1": 256, "symmetry": "E2", "allowed_in": "Raman", "gruneisen_parameter": null, "slope_cm-1_per_GPa": null, "kinetic_energy_and_motion": "N 71%"}, {"frequency_cm-1": 291, "symmetry": "E2", "allowed_in": "Raman", "gruneisen_parameter": null, "slope_cm-1_per_GPa": null, "kinetic_energy_and_motion": "Si 68%, N 28%"}, {"frequency_cm-1": 293, "symmetry": "B1", "allowed_in": "neither Raman nor infrared", "gruneisen_parameter": null, "slope_cm-1_per_GPa": null, "kinetic_energy_and_motion": "Si 52%, N 46%"}, {"frequency_cm-1": 333, "symmetry": "E1", "allowed_in": "Raman and infrared", "gruneisen_parameter": null, "slope_cm-1_per_GPa": null, "kinetic_energy_and_motion": "Si 81%, N 19%"}, {"frequency_cm-1": 342, "symmetry": "A2", "allowed_in": "neither Raman nor infrared", "gruneisen_parameter": null, "slope_cm-1_per_GPa": null, "kinetic_energy_and_motion": "Si 58%, N 42%"}, {"frequency_cm-1": 343, "symmetry": "B2", "allowed_in": "neither Raman nor infrared", "gruneisen_parameter": null, "slope_cm-1_per_GPa": null, "kinetic_energy_and_motion": "Si 58%, N 42%"}, {"frequency_cm-1": 390, "symmetry": "E2", "allowed_in": "Raman", "gruneisen_parameter": null, "slope_cm-1_per_GPa": null, "kinetic_energy_and_motion": "N 56%, Si 43%"}, {"frequency_cm-1": 401, "symmetry": "E1", "allowed_in": "Raman and infrared", "gruneisen_parameter": null, "slope_cm-1_per_GPa": null, "kinetic_energy_and_motion": "N 66%, Si 31%"}, {"frequency_cm-1": 426, "symmetry": "B1", "allowed_in": "neither Raman nor infrared", "gruneisen_parameter": null, "slope_cm-1_per_GPa": null, "kinetic_energy_and_motion": "Si 77%, N 20%"}, {"frequency_cm-1": 439, "symmetry": "A1", "allowed_in": "Raman and infrared", "gruneisen_parameter": null, "slope_cm-1_per_GPa": null, "kinetic_energy_and_motion": "N 66%, Si 34%"}, {"frequency_cm-1": 445, "symmetry": "E1", "allowed_in": "Raman and infrared", "gruneisen_parameter": null, "slope_cm-1_per_GPa": null, "kinetic_energy_and_motion": "N 50%, Si 49%"}, {"frequency_cm-1": 449, "symmetry": "E2", "allowed_in": "Raman", "gruneisen_parameter": null, "slope_cm-1_per_GPa": null, "kinetic_energy_and_motion": "N 52%, Si 43%"}, {"frequency_cm-1": 505, "symmetry": "E1", "allowed_in": "Raman and infrared", "gruneisen_parameter": null, "slope_cm-1_per_GPa": null, "kinetic_energy_and_motion": "N 65%, Si 33%"}, {"frequency_cm-1": 520, "symmetry": "B1", "allowed_in": "neither Raman nor infrared", "gruneisen_parameter": null, "slope_cm-1_per_GPa": null, "kinetic_energy_and_motion": "N 79%, Si 19%"}, {"frequency_cm-1": 529, "symmetry": "E2", "allowed_in": "Raman", "gruneisen_parameter": null, "slope_cm-1_per_GPa": null, "kinetic_energy_and_motion": "N 69%, Si 30%"}, {"frequency_cm-1": 543, "symmetry": "E2", "allowed_in": "Raman", "gruneisen_parameter": null, "slope_cm-1_per_GPa": null, "kinetic_energy_and_motion": "N 84%"}, {"frequency_cm-1": 572, "symmetry": "A1", "allowed_in": "Raman and infrared", "gruneisen_parameter": null, "slope_cm-1_per_GPa": null, "kinetic_energy_and_motion": "Si 75%, N 23%"}, {"frequency_cm-1": 577, "symmetry": "E1", "allowed_in": "Raman and infrared", "gruneisen_parameter": null, "slope_cm-1_per_GPa": null, "kinetic_energy_and_motion": "N 80%, Si 19%"}, {"frequency_cm-1": 600, "symmetry": "A1", "allowed_in": "Raman and infrared", "gruneisen_parameter": null, "slope_cm-1_per_GPa": null, "kinetic_energy_and_motion": "Si 73%, N 27%; stretches Si–N"}, {"frequency_cm-1": 636, "symmetry": "B1", "allowed_in": "neither Raman nor infrared", "gruneisen_parameter": null, "slope_cm-1_per_GPa": null, "kinetic_energy_and_motion": "Si 75%, N 25%; stretches Si–N"}, {"frequency_cm-1": 679, "symmetry": "A1", "allowed_in": "Raman and infrared", "gruneisen_parameter": null, "slope_cm-1_per_GPa": null, "kinetic_energy_and_motion": "N 80%, Si 20%; stretches Si–N"}, {"frequency_cm-1": 710, "symmetry": "B1", "allowed_in": "neither Raman nor infrared", "gruneisen_parameter": null, "slope_cm-1_per_GPa": null, "kinetic_energy_and_motion": "N 81%, Si 19%; stretches Si–N"}, {"frequency_cm-1": 752, "symmetry": "E1", "allowed_in": "Raman and infrared", "gruneisen_parameter": null, "slope_cm-1_per_GPa": null, "kinetic_energy_and_motion": "N 73%, Si 27%; stretches Si–N"}, {"frequency_cm-1": 763, "symmetry": "E2", "allowed_in": "Raman", "gruneisen_parameter": null, "slope_cm-1_per_GPa": null, "kinetic_energy_and_motion": "N 63%, Si 37%; stretches Si–N"}, {"frequency_cm-1": 797, "symmetry": "A1", "allowed_in": "Raman and infrared", "gruneisen_parameter": null, "slope_cm-1_per_GPa": null, "kinetic_energy_and_motion": "N 74%, Si 26%; stretches Si–N"}, {"frequency_cm-1": 805, "symmetry": "E1", "allowed_in": "Raman and infrared", "gruneisen_parameter": null, "slope_cm-1_per_GPa": null, "kinetic_energy_and_motion": "Si 50%, N 50%; stretches Si–N"}, {"frequency_cm-1": 811, "symmetry": "B1", "allowed_in": "neither Raman nor infrared", "gruneisen_parameter": null, "slope_cm-1_per_GPa": null, "kinetic_energy_and_motion": "N 88%"}, {"frequency_cm-1": 815, "symmetry": "A1", "allowed_in": "Raman and infrared", "gruneisen_parameter": null, "slope_cm-1_per_GPa": null, "kinetic_energy_and_motion": "N 95%"}, {"frequency_cm-1": 815, "symmetry": "E2", "allowed_in": "Raman", "gruneisen_parameter": null, "slope_cm-1_per_GPa": null, "kinetic_energy_and_motion": "N 51%, Si 49%; stretches Si–N"}, {"frequency_cm-1": 871, "symmetry": "B2", "allowed_in": "neither Raman nor infrared", "gruneisen_parameter": null, "slope_cm-1_per_GPa": null, "kinetic_energy_and_motion": "N 72%, Si 28%; stretches Si–N"}, {"frequency_cm-1": 872, "symmetry": "A2", "allowed_in": "neither Raman nor infrared", "gruneisen_parameter": null, "slope_cm-1_per_GPa": null, "kinetic_energy_and_motion": "N 73%, Si 27%; stretches Si–N"}, {"frequency_cm-1": 891, "symmetry": "B1", "allowed_in": "neither Raman nor infrared", "gruneisen_parameter": null, "slope_cm-1_per_GPa": null, "kinetic_energy_and_motion": "N 80%, Si 20%; stretches Si–N"}, {"frequency_cm-1": 905, "symmetry": "E2", "allowed_in": "Raman", "gruneisen_parameter": null, "slope_cm-1_per_GPa": null, "kinetic_energy_and_motion": "N 78%, Si 22%; stretches Si–N"}, {"frequency_cm-1": 918, "symmetry": "E1", "allowed_in": "Raman and infrared", "gruneisen_parameter": null, "slope_cm-1_per_GPa": null, "kinetic_energy_and_motion": "N 79%, Si 21%; stretches Si–N"}, {"frequency_cm-1": 966, "symmetry": "E2", "allowed_in": "Raman", "gruneisen_parameter": null, "slope_cm-1_per_GPa": null, "kinetic_energy_and_motion": "N 79%, Si 21%; stretches Si–N"}, {"frequency_cm-1": 968, "symmetry": "E1", "allowed_in": "Raman and infrared", "gruneisen_parameter": null, "slope_cm-1_per_GPa": null, "kinetic_energy_and_motion": "N 77%, Si 23%; stretches Si–N"}, {"frequency_cm-1": 999, "symmetry": "A1", "allowed_in": "Raman and infrared", "gruneisen_parameter": null, "slope_cm-1_per_GPa": null, "kinetic_energy_and_motion": "N 86%; stretches Si–N"}, {"frequency_cm-1": 1064, "symmetry": "B1", "allowed_in": "neither Raman nor infrared", "gruneisen_parameter": null, "slope_cm-1_per_GPa": null, "kinetic_energy_and_motion": "N 76%, Si 24%; stretches Si–N"}], "bulk_modulus_GPa": 185, "percent_change_of_axes_for_1_percent_of_volume": {"a": 0.34, "c": 0.32}}, "ground_state": {"method": "r²SCAN", "program": "dft", "energy_above_hull_meV_per_atom": 0, "magnetic_order": "none"}, "notes_on_the_results": {"notes": ["An imaginary frequency means that in r²SCAN the crystal would distort along that vibration. Moving the atoms along the vibration at 56i cm⁻¹ would lower the space group to P31c.", "No shift counts as a value, since the structure is unstable as calculated.", "Its harmonic spectrum, by frozen waves, has a mode of 56i cm⁻¹ at Γ, so the crystal may distort at 0 K, and all of this is for the undistorted structure."]}, "run_times": {"this_property": ["r²SCAN relaxation in a fixed cell, 5 runs (26 atoms, 144 k-points): from 10 s (1 step) to 20 s (5 steps) on 16 vCPUs (AMD EPYC), summing to 74 s.", "r²SCAN DFPT Γ-point phonons with their ground state, 3 runs (26 atoms, 48 k-points): 43 to 50 s each on 16 vCPUs (AMD EPYC), summing to 2.3 min.", "Together these used 57 vCPU-minutes."]}}